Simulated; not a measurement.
{"series": "A molecule breaks one of a surface atom's bonds (the etchant: HF; the proton's relay: H₂O; the surface: α-cristobalite SiO₂(101) with 4.9 single silanols per nm²; the site: 1; the atom's end groups at first: F; the reacting element: Ge; the kind of bond: one to the solid; the earlier steps' gas: HF)", "what_changes": "the number of earlier steps on that atom", "about": "These values are gathered from the members' own records, and the series may have further members that aren't given here. A pair of members is compared in the methods that have both. The methods disagree on it if two put it in opposite orders, each by more than any stated margin, and it's otherwise too close to tell if one is within that margin. Signs are counted likewise. A percentage is null where the mean size is within the margin. Agreement between methods doesn't show that they're right.", "quantities": [{"quantity": "the adsorption energy, in eV", "methods_and_checks": ["Plane-wave PAW DFT on slabs in VASP 6.6.1, with no zero-point terms. A learned potential proposed the structures, r²SCAN+rVV10 converged them, and any other method is a single point on those. Where 17 saddles from the same search were set against experiments, mostly for small molecules on silicon and metals, r²SCAN+rVV10's energy from the gas was off by 0.38 eV on average (70% of their mean size), and too low in 16. Against seven measured activation energies of eliminations from silanes, halodisilanes and germanes in the gas, r²SCAN+rVV10 with zero-point terms was off by 0.18 eV on average (8%), and missed our mark on the changes between like reactions (0.28 eV off, or about 100% of their mean size). On those molecules ωB97M-V (7%) and CCSD(T) (5%) met our marks. The highest step of one atom's removal didn't predict the measured activation energies of eight whole etches of Si and SiO₂, and missed our mark. Three of those, all by halogens or their atoms, had a stage for which no path to a stable product was found, and the other five were off by 0.8 eV on average (about 80%). These checks, and any counts of repeated searches, are from calculations in our DFT code, another code. The quickest 26 of 28 steps that were searched afresh in both codes had the same sort of outcome, though in one a search found only a part of the path. Their r²SCAN+rVV10 barriers and other energies differed by a mean 0.018 eV (under 2%), and by at most 0.05 eV but for two reaction energies (0.13 and 0.28 eV), whose searches probably found different products. The other 2 weren't compared. RPBE has no dispersion term, so can put a state that dispersion binds, as it does a large adsorbed molecule, far too high. The methods' agreement is therefore also counted without it. A value “on a cluster” is a hybrid's on the slab, corrected to the named method on a cluster that is cut from it, and so isn't independent of that hybrid's."], "members": [{"member": "0, (*O)₃GeF, bond to *O (a back bond)", "note": "Its own record lists a doubt. Its path starts with one bond already parted, for which no saddle was located.", "r²SCAN+rVV10": -1.42, "CCSD(T) on a cluster": -1.2, "HSE06-D3(BJ)": -1.32, "rev-vdW-DF2": -1.33, "RPBE": -0.78, "ωB97M-V on a cluster": -1.26}, {"member": "1, (*O)₂GeF₂, bond to *O (a back bond)", "note": "Its own record lists a doubt.", "r²SCAN+rVV10": -1.56, "CCSD(T) on a cluster": -1.3, "HSE06-D3(BJ)": -1.43, "rev-vdW-DF2": -1.44, "RPBE": -0.82, "ωB97M-V on a cluster": -1.36}], "agreement": {"margin": 0.03, "all methods but CCSD(T) on a cluster and RPBE and ωB97M-V on a cluster": {"on_each_member's_sign": {"agree": 2, "disagree": 0}, "on_each_pair's_order": {"agree": 1, "disagree": 0}}, "all methods": {"on_each_member's_sign": {"agree": 2, "disagree": 0}, "on_each_pair's_order": {"agree": 1, "disagree": 0}}, "HSE06-D3(BJ) against r²SCAN+rVV10": {"on_each_member's_sign": {"agree": 2, "disagree": 0}, "on_each_pair's_order": {"agree": 1, "disagree": 0}, "mean_difference": 0.115, "mean_absolute_difference_as_percent_of_the_mean_size": 7.7, "mean_absolute_difference_in_changes_between_members_as_percent_of_their_mean_size": 21.4}, "rev-vdW-DF2 against r²SCAN+rVV10": {"on_each_member's_sign": {"agree": 2, "disagree": 0}, "on_each_pair's_order": {"agree": 1, "disagree": 0}, "mean_difference": 0.105, "mean_absolute_difference_as_percent_of_the_mean_size": 7.0, "mean_absolute_difference_in_changes_between_members_as_percent_of_their_mean_size": 21.4}, "CCSD(T) on a cluster against r²SCAN+rVV10": {"on_each_member's_sign": {"agree": 2, "disagree": 0}, "on_each_pair's_order": {"agree": 1, "disagree": 0}, "mean_difference": 0.24, "mean_absolute_difference_as_percent_of_the_mean_size": 16.1, "mean_absolute_difference_in_changes_between_members_as_percent_of_their_mean_size": 28.6}, "RPBE against r²SCAN+rVV10": {"on_each_member's_sign": {"agree": 2, "disagree": 0}, "on_each_pair's_order": {"agree": 1, "disagree": 0}, "mean_difference": 0.69, "mean_absolute_difference_as_percent_of_the_mean_size": 46.3, "mean_absolute_difference_in_changes_between_members_as_percent_of_their_mean_size": 71.4}, "ωB97M-V on a cluster against r²SCAN+rVV10": {"on_each_member's_sign": {"agree": 2, "disagree": 0}, "on_each_pair's_order": {"agree": 1, "disagree": 0}, "mean_difference": 0.18, "mean_absolute_difference_as_percent_of_the_mean_size": 12.1, "mean_absolute_difference_in_changes_between_members_as_percent_of_their_mean_size": 28.6}}}, {"quantity": "the reaction energy, in eV", "methods_and_checks": ["Plane-wave PAW DFT on slabs in VASP 6.6.1, with no zero-point terms. A learned potential proposed the structures, r²SCAN+rVV10 converged them, and any other method is a single point on those. Where 17 saddles from the same search were set against experiments, mostly for small molecules on silicon and metals, r²SCAN+rVV10's energy from the gas was off by 0.38 eV on average (70% of their mean size), and too low in 16. Against seven measured activation energies of eliminations from silanes, halodisilanes and germanes in the gas, r²SCAN+rVV10 with zero-point terms was off by 0.18 eV on average (8%), and missed our mark on the changes between like reactions (0.28 eV off, or about 100% of their mean size). On those molecules ωB97M-V (7%) and CCSD(T) (5%) met our marks. The highest step of one atom's removal didn't predict the measured activation energies of eight whole etches of Si and SiO₂, and missed our mark. Three of those, all by halogens or their atoms, had a stage for which no path to a stable product was found, and the other five were off by 0.8 eV on average (about 80%). These checks, and any counts of repeated searches, are from calculations in our DFT code, another code. The quickest 26 of 28 steps that were searched afresh in both codes had the same sort of outcome, though in one a search found only a part of the path. Their r²SCAN+rVV10 barriers and other energies differed by a mean 0.018 eV (under 2%), and by at most 0.05 eV but for two reaction energies (0.13 and 0.28 eV), whose searches probably found different products. The other 2 weren't compared. RPBE has no dispersion term, so can put a state that dispersion binds, as it does a large adsorbed molecule, far too high. The methods' agreement is therefore also counted without it. A value “on a cluster” is a hybrid's on the slab, corrected to the named method on a cluster that is cut from it, and so isn't independent of that hybrid's."], "members": [{"member": "0, (*O)₃GeF, bond to *O (a back bond)", "note": "Its own record lists a doubt. It's to the lowest product found, which is at another bond or site than the path.", "r²SCAN+rVV10": -0.35, "HSE06-D3(BJ)": -0.19, "rev-vdW-DF2": -0.25, "RPBE": 0.05}, {"member": "1, (*O)₂GeF₂, bond to *O (a back bond)", "note": "Its own record lists a doubt. It's to the lowest product found, which is at another bond or site than the path. The path's own is -0.32 eV in r²SCAN+rVV10. The lowest product also has Ge81–O98 formed, which its energy includes. r²SCAN+rVV10 chose that product, and in RPBE the record's other one is lower.", "r²SCAN+rVV10": -0.38, "HSE06-D3(BJ)": -0.21, "rev-vdW-DF2": -0.28, "RPBE": 0.08}], "agreement": {"margin": 0.03, "all methods but RPBE": {"on_each_member's_sign": {"agree": 2, "disagree": 0}, "on_each_pair's_order": {"agree": 0, "disagree": 0, "too_close_to_tell": 1}}, "all methods": {"on_each_member's_sign": {"agree": 0, "disagree": 2}, "on_each_pair's_order": {"agree": 0, "disagree": 0, "too_close_to_tell": 1}}, "HSE06-D3(BJ) against r²SCAN+rVV10": {"on_each_member's_sign": {"agree": 2, "disagree": 0}, "on_each_pair's_order": {"agree": 0, "disagree": 0, "too_close_to_tell": 1}, "mean_difference": 0.165, "mean_absolute_difference_as_percent_of_the_mean_size": 45.2, "mean_absolute_difference_in_changes_between_members_as_percent_of_their_mean_size": 33.3}, "rev-vdW-DF2 against r²SCAN+rVV10": {"on_each_member's_sign": {"agree": 2, "disagree": 0}, "on_each_pair's_order": {"agree": 0, "disagree": 0, "too_close_to_tell": 1}, "mean_difference": 0.1, "mean_absolute_difference_as_percent_of_the_mean_size": 27.4, "mean_absolute_difference_in_changes_between_members_as_percent_of_their_mean_size": 0.0}, "RPBE against r²SCAN+rVV10": {"on_each_member's_sign": {"agree": 0, "disagree": 2}, "on_each_pair's_order": {"agree": 0, "disagree": 0, "too_close_to_tell": 1}, "mean_difference": 0.43, "mean_absolute_difference_as_percent_of_the_mean_size": 117.8, "mean_absolute_difference_in_changes_between_members_as_percent_of_their_mean_size": 200.0}}}]}